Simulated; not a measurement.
{"formula": "CaAg2Ga6", "space_group": "Immm", "property": "relaxed structure and formation energy", "method": {"name": "r²SCAN", "program": "dft", "known_error": "On alloys and other crystals with few anions or none in our tests, it missed measured formation enthalpies by 0.05 eV per atom and volumes by 1.5% on average. Its competing phases and elements may have used any of our builds. Put on one zero, their energies agreed within 0.13 meV per atom in nine of ten, but about one magnetic run in fifty ended in another state."}, "notes": ["A learned potential took the relaxation's first steps, and DFT finished it. No distortion of lower symmetry was looked for, except any that an order of spins or orbitals brings, so the crystal may be unstable against one.", "The hull is built from a list of measured and predicted phases of these elements, in the same method. Most of those were relaxed by a learned potential and then loosely by DFT, which in a few left the potential's cell as it was.", "In our tests the cohesive energies of 22 transition metals missed by 0.4 eV per atom on average, and a compound carries its elements' errors in proportion.", "The states at the Fermi level are averaged over about 0.1 eV.", "A label such as Ga1 counts that element's sites, in the structure's order.", "The formation energy is relative to fcc Ca, fcc Ag and α-Ga.", "Our list of phases has no other structure of this formula, so none was compared."], "values": {"formation_energy_eV_per_atom": -0.138, "energy_above_hull_meV_per_atom": 101, "cohesive_energy_eV_per_atom": 2.9, "band_gap_eV": 0.0, "states_at_fermi_level_per_eV_per_atom": 0.37, "unenhanced_sommerfeld_coefficient_mJ_per_K2_per_mol_of_atoms": 0.86, "density_g_per_cm3": 6.25, "volume_Å3_per_atom": 19.9, "magnetic_order": "none", "dimensions_of_bonding": 3, "is_polar": false, "nearest_neighbours_Å": {"Ga–Ga": 2.51, "Ag–Ga": 2.64, "Ca–Ga": 3.14}, "neighbours": {"Ca": "12 Ga (4 at 3.14 and 8 at 3.39 Å)", "Ag": "10 Ga (2 at 2.64, 4 at 2.80 and 4 at 3.21 Å) and 1 Ag at 2.76 Å", "Ga1": "3 Ga (2 at 2.51 and 1 at 2.53 Å), 4 Ag at 2.80 Å and 2 Ca at 3.14 Å", "Ga2": "4 Ga (1 at 2.51, 2 at 2.63 and 1 at 2.72 Å), 3 Ag (1 at 2.64 and 2 at 3.21 Å) and 2 Ca at 3.39 Å"}, "shortest_distances_of_other_pairs_Å": {"Ca–Ag": 3.87}, "lowest_mixture_of_other_formulas": [{"formula": "CaGa4", "space_group": "I4/mmm", "share_of_atoms": 0.556, "formation_energy_eV_per_atom": -0.422, "structure_is_from": "the Materials Project"}, {"formula": "Ag3Ga", "space_group": "R3", "share_of_atoms": 0.296, "formation_energy_eV_per_atom": -0.014, "structure_is_by_analogy": true}, {"formula": "Ga", "share_of_atoms": 0.148}], "energy_above_that_mixture_meV_per_atom": 101}, "structure": {"cell": {"a": 4.166, "b": 7.24, "c": 11.873}, "sites": [["Ca", "2a", 0, 0, 0], ["Ag", "4j", 0.5, 0, 0.384], ["Ga", "4h", 0, 0.1748, 0.5], ["Ga", "8l", 0, 0.3123, 0.3063]], "relaxed_in": "r²SCAN", "before_relaxation": {"source": "a calculated one from the Alexandria database", "space_group": "Immm", "cell": {"a": 4.199, "b": 7.298, "c": 12.099}, "sites": [["Ca", "2a", 0, 0, 0], ["Ag", "4j", 0.5, 0, 0.3838], ["Ga", "4h", 0, 0.1755, 0.5], ["Ga", "8l", 0, 0.3124, 0.3063]]}}, "notes_on_the_results": {"notes": ["No moments survive from a start with parallel spins."]}, "run_times": {"relaxation_and_ground_state": ["The learned potential PET-MAD, first guess at the structure, which DFT may not use (9 atoms): 27 s on 4 vCPUs (AMD EPYC).", "r²SCAN single point, 4 runs (9 atoms): from 13 s (48 k-points, spin-polarised) to 34 s (540 k-points) on 4 vCPUs (Intel Xeon), summing to 86 s.", "r²SCAN relaxation (9 atoms, 243 k-points, 6 steps): 7 s on 16 vCPUs (AMD EPYC).", "r²SCAN single point with band energies (9 atoms, 240 k-points, bands at 192 k-points): 11 s on 16 vCPUs (AMD EPYC).", "Together these used 12 vCPU-minutes."]}}